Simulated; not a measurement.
{"formula": "NiCu5Al2", "space_group": "P4/mmm", "property": "plasma frequency and Fermi velocity", "method": {"name": "r²SCAN", "program": "The DFT code and BoltzTraP2 26.3.1", "known_error": "In our tests on 28 metals, its plasma frequencies missed the measured ones by 13% in the median and were mostly too high, most of all in the magnets Fe and FeSn, at 1.7 and 2.6 times the measured."}, "notes": ["BoltzTraP2 interpolated the bands from 196 irreducible k-points. The sums over the Fermi surface are at 300 K, without spin–orbit coupling. The plasma frequency is Drude's, unscreened. All electrons are taken to have one mean free path λ, which isn't calculated. Correlations that make electrons heavier are left out."], "caution": "The crystal's structure or ground state is in some doubt; see the notes after the results.", "structure": {"cell": {"a": 3.554, "c": 7.503}, "sites": [["Ni", "1a", 0, 0, 0], ["Cu", "1d", 0.5, 0.5, 0.5], ["Cu", "4i", 0, 0.5, 0.2491], ["Al", "1b", 0, 0, 0.5], ["Al", "1c", 0.5, 0.5, 0]], "relaxed_in": "r²SCAN", "starting_structure": "a calculated one from the Open Quantum Materials Database"}, "values": {"plasma_frequency_eV": 7.06, "rms_fermi_velocity_1e5_m_per_s": 7.81, "resistivity_times_mean_free_path_1e-16_ohm_m2": 8.16, "lowest_plasma_frequency_eV": 6.6, "highest_plasma_frequency_eV": 7.28, "resistivity_times_mean_free_path_along_best_axis_1e-16_ohm_m2": 7.79, "resistivity_times_mean_free_path_along_worst_axis_1e-16_ohm_m2": 9.01}, "ground_state": {"method": "r²SCAN", "program": "dft", "energy_above_hull_meV_per_atom": 41, "magnetic_order": "none"}, "notes_on_the_results": {"notes": ["The plasma frequency is 7.28 eV in the ab plane and 6.60 along c, with a root mean square of 7.06. On their own k-mesh, these sums have 0.37 states per eV and atom at the Fermi level.", "The resistivity times λ is 7.79 × 10⁻¹⁶ Ω m² in the ab plane and 9.01 along c, with a harmonic mean of 8.16.", "The remaining notes are on the crystal's structure and ground state.", "The crystal's relaxation moved far from the starting structure."]}, "run_times": {"this_property": ["r²SCAN single point with band energies, 2 runs (8 atoms, 486 k-points): 20 s (bands at 84 k-points) and 23 s (bands at 196 k-points) on 4 vCPUs (Intel Xeon).", "r²SCAN single point with band energies (8 atoms, 486 k-points, bands at 320 k-points): 12 s on 16 vCPUs (Intel Xeon).", "BoltzTraP2, band interpolation and Boltzmann transport, 2 runs (8 atoms, 5 bands): 8 s (84 irreducible k-points) and 12 s (196 irreducible k-points) on 4 vCPUs (AMD EPYC).", "Together these used 7.4 vCPU-minutes."]}}